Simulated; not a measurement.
{"formula": "La3Co3Sn", "space_group": "P6_3/m", "property": "electric field gradients and quadrupole couplings", "method": {"name": "r²SCAN", "program": "dft", "known_error": "In our tests on 74 crystals, none a known magnet or with a U, 83 quadrupole couplings lay typically 10% from the measured ones, but small ones can be far off, and in four salts with nearly degenerate d orbitals Fe's Mössbauer splittings were mostly 1.6 to 3 times too large."}, "notes": ["The gradients are for atoms at rest. Vzz is the tensor's principal value of largest size. A coupling is the size of eQVzz/h, for the isotope's tabulated quadrupole moment Q (Stone, IAEA, INDC(NDS)-0833, 2021).", "Spin–orbit coupling is left out, which can move the gradients at and beside Sn. In our tests it moved some heavy elements' by next to nothing, and Bi's in Bi₂Se₃ by over half.", "The remaining notes are on the crystal's structure and ground state.", "r²SCAN puts the magnetic metals Cr, Fe and Co too low in energy beside many of their compounds, so one that has been made can seem unstable, most of all where that element is among its competing phases.", "r²SCAN can give a metal moments that are too large, or that the real one lacks, and can choose the wrong order."], "caution": "Some of these results are doubtful; see the notes after them.", "values": {"sites": {"La": {"Vzz_1e21_V_per_m2": -11.4, "asymmetry": 0.07, "isotope": "139La", "quadrupole_coupling_size_MHz": 56.8, "highest_NQR_line_MHz": 12.2}, "Co": {"Vzz_1e21_V_per_m2": 4.34, "asymmetry": 0.0, "Vzz_axis": "at right angles to c", "isotope": "59Co", "quadrupole_coupling_size_MHz": 44.1, "highest_NQR_line_MHz": 9.45}, "Sn": {"Vzz_1e21_V_per_m2": 18.9, "asymmetry": 0.04}}}, "structure": {"cell": {"a": 10.222, "c": 3.844}, "sites": [["La", "6h", 0.3784, 0.0605, 0.25], ["Co", "6h", 0.0179, 0.8708, 0.25], ["Sn", "2c", "1/3", "2/3", 0.25]], "relaxed_in": "r²SCAN", "starting_structure": "a calculated one from the Alexandria database"}, "ground_state": {"method": "r²SCAN", "program": "dft", "energy_above_hull_meV_per_atom": 146, "magnetic_order": "antiferromagnetic", "kind_of_order_is_decided_in_this_method": false}, "notes_on_the_results": {"notes": ["Among the atoms of Co, Vzz lies along 3 different directions.", "By Löwdin's projections, Co's d orbitals hold 7.79 electrons, and dxy + dx²−y² − (dxz + dyz)/2 − dz² is +0.24, with z along the axis of Vzz. These counts move charge from anions to cations, so they compare only between sites with like neighbours, and to about 0.03 electron. A positive imbalance makes Vzz more positive, but uneven p orbitals, which aren't counted, often outweigh it.", "At La and Sn, a coarser mesh of k-points may change the gradient by up to a quarter, or by 0.04 × 10²¹ V/m² where it is small.", "The gradients are those of the magnetic state, whose order, uneven filling of the orbitals or slight distortion can give a site a gradient or an asymmetry that the structure's symmetry forbids. Where it makes a site's atoms differ, the largest is given. Vzz runs from +3.17 to +4.34 at Co and from −11.4 to −10.1 at La. An NQR line leaves out the hyperfine field of that order, which would split it.", "The remaining notes are on the crystal's structure and ground state.", "The magnetic order is undecided, since the lowest states are too close to rank with confidence.", "In its magnetic order, a distortion strains the crystal by up to 0.2% and shifts atoms by up to 0.04 Å, which is averaged out in the structure that is given."]}, "run_times": {"this_property": ["r²SCAN single point with electric field gradients, 2 runs (28 atoms, spin-polarised): 5.0 min (84 k-points) and 6.9 min (160 k-points) on 16 vCPUs (Intel Xeon).", "r²SCAN single point (28 atoms, 234 k-points, spin-polarised): 21 min on 16 vCPUs (Intel Xeon).", "Together these used 8.7 vCPU-hours."]}}